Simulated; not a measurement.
{"formula": "FePd3O6", "space_group": "Cmmm", "property": "magnetocrystalline anisotropy and orbital moments", "method": {"name": "r²SCAN with spin–orbit coupling, by second variation with a local stand-in for r²SCAN's exchange–correlation kernel in the spins' response", "program": "dft", "known_error": "On insulators with first-row d³ or high-spin d⁵ ions in our tests, it missed the measured anisotropy by up to 0.35 meV per magnetic atom."}, "notes": ["The finest k-mesh has 1,728 points, with 126 empty bands and a smearing of 0.1 eV.", "An element's sites are numbered as they come in the structure.", "The remaining notes are on the crystal's structure and ground state.", "In our tests on oxides, the gap in r²SCAN with a U missed measured ones by 0.5 eV on average, and was about as often too wide as too narrow.", "r²SCAN+U can choose the wrong magnetic order, or give one to a crystal that really has none."], "caution": "Some of these results are doubtful; see the notes after them.", "structure": {"cell": {"a": 7.118, "b": 9.962, "c": 3.109}, "sites": [["Fe", "2a", 0, 0, 0], ["Pd", "2b", 0.5, 0, 0], ["Pd", "4f", 0.25, 0.25, 0.5], ["O", "4j", 0, 0.1511, 0.5], ["O", "8p", 0.2094, 0.3734, 0]], "relaxed_in": "r²SCAN+U (U = 2.5 eV on Fe)", "starting_structure": "a calculated one from the Alexandria database"}, "values": {"anisotropy_constant_MJ_per_m3": null}, "ground_state": {"method": "r²SCAN+U", "program": "dft", "energy_above_hull_meV_per_atom": 23, "magnetic_order": "antiferromagnetic"}, "notes_on_the_results": {"notes": ["None of the figures below is given as a value, since r²SCAN loses the gap that the crystal has in its ground state.", "Spin–orbit coupling is added to the collinear state by second variation. In r²SCAN the spin moments within atomic spheres are Fe ±3.65, O2 ±0.03 μB. This calculation leaves out the U, so its moments and gap differ from the ground state's.", "The easiest direction comes out as b. Spins along a cost 0.97 meV per magnetic atom more, and along c, the hardest, 0.98. The barrier between the first two is K = 1.41 MJ/m³, to within about 0.05 from the k-points and their smearing.", "Orbital moments within atomic spheres, in second variation, with the spins along b and then along a, and positive where parallel to the atom's spin: Fe 0.076 and 0.035 μB.", "In the calculated order, spins are opposed in all of the Fe–Fe pairs at 3.11 Å. The real crystal's pattern can be another."]}, "run_times": {"this_property": ["r²SCAN single point with force-theorem magnetic anisotropy, 3 runs (20 atoms, spin-polarised): from 27 s (75 k-points) to 4.9 min (6×6×6 k-mesh, 12×12×12 k-mesh for the non-self-consistent bands) on 16 vCPUs (AMD EPYC), summing to 6.2 min.", "pymatgen, Ewald sums of magnetic dipoles: 1 s on 4 vCPUs (AMD EPYC).", "Together these used 1.7 vCPU-hours."]}}